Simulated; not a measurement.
{"material": "amorphous SiO₂/largely crystalline HfO₂ with an oxide layer of 75% Ta and 25% Pm", "family": "dipole layers between amorphous silica and largely crystalline hafnia", "design": {"dopant": "Pm", "codopant": "Ta", "share": 75}, "added_cations_1e14_per_cm2": {"Pm": 1.81, "Ta": 5.44}, "method": "Learned potentials made this structure. NEP89 quenched the two films, and PET-MAD relaxed them, and then, with every mass set to 25 u, melted the middle of the stack at 5000 K, held it at 3200 K for 4.5 ps, cooled it to 1400 K in 9 ps and then to 100 K, and relaxed it. r²SCAN in our DFT code at 500 eV (PAW, Γ point, dipole correction) then relaxed it for up to 12 steps, towards 0.12 eV/Å. Atoms tagged 0 stayed where the potentials put them, and those tagged 2 moved as one body. The undoped stacks' and crystalline oxides' values were calculated beforehand in our DFT code, with the same PAW files. A threshold shift is the vacuum step of a blank, which is the same stack with a layer of HfO₂, less this stack's. The learned potential is poor for open 4f shells, so it melted La in place of Pm, and only the DFT relaxation tells the two apart. There Pm is trivalent, with its 4f electrons held in the core, so their levels are left out of the gap.", "check_against_measurements": "This method missed its check: for six elements, differences between mean shifts were 0.32 V off, where 0.25 was allowed and predicting no change gives 0.44. That supports a large change's direction, and not its size. The other quantities are unchecked. No measured shift was compared for Pm.", "limits": "There is no silicon channel, gate metal or fixed charge, and the layer was put at the interface by hand. The potentials have no explicit long-range electrostatics. PET-MAD's energies favour large dipoles more than r²SCAN's do, so it probably exaggerates differences between layers. The slab's free faces can set its gap. The melt's height is fixed by an assumed volume for each oxide, which the added thickness mostly repeats.", "note": "This is one small glass. Its step scatters from glass to glass by 0.6 to 1.2 V, depending on the layer, so only the mean of many is a prediction. A state's shares are as our DFT code divides it among the atoms, and another division would give other shares.", "caution": "Some of these results are doubtful; see the notes after them.", "zero_of_the_shifts": "The blank only adds HfO₂ to HfO₂, which should shift nothing, yet its vacuum step lies 0.26 ± 0.05 V from that of the stack with no layer, for an unknown cause. So the zero of these shifts is unsure by about that much, and those from the blank were mostly more negative than the measured ones. This layer's mean shift is negative from the blank and positive from the stack with no layer, so the calculation doesn't show which way it moves a threshold.", "threshold_shift_of_all_cells_V": {"mean": -0.23, "standard_error": 0.068, "cells": 128, "mean_from_the_stack_with_no_layer": 0.035}, "r2SCAN": {"vacuum_step_hafnia_less_silica_eV": -0.885, "slab_gap_eV": 4.024, "highest_filled_state_shares": {"O": 0.95, "Si": 0.0, "Hf": 0.04, "Ta": 0.01, "Pm": 0.0}, "lowest_empty_state_shares": {"O": 0.36, "Si": 0.01, "Hf": 0.07, "Ta": 0.53, "Pm": 0.03}, "threshold_shift_V": -0.511, "largest_force_left_eV_per_angstrom": 0.103, "dopants": {"Pm": {"effective_coordination_number": 5.98, "oxygen_bond_angstrom": 2.361, "share_of_its_oxygens_on_Si": 0.36, "share_of_its_oxygens_on_Hf": 0.64}, "Ta": {"effective_coordination_number": 4.77, "oxygen_bond_angstrom": 1.928, "share_of_its_oxygens_on_Si": 0.23, "share_of_its_oxygens_on_Hf": 0.62}}, "Si_O_Si_bridges": 42, "oxygens_on_one_Si": 12, "O_O_bonds": 0}, "structure_from_the_learned_potentials": {"cell_angstrom": [10.5, 10.5, 30.0], "elements": "O O Si O Si O O O O O Si Si O O O O O O O Si O O Si O O O O O Si O O O O Si O Si O Si O O Si O O O Si O O O Si O Si Si Si Si Si O O O O O O O O O Si Si Si Si O Si O Si O O O Hf O O O O O O O Hf Hf O O O O O Hf Hf O O O O O O Hf Hf O O Hf O Hf O O Hf Hf O Hf Hf O O Hf O Hf O O Hf O O O O O O Hf O Hf O O Hf O O O Hf O Hf Hf O O Hf Hf O Ta O O Ta Pm Ta O O O O O O O O O O O O O Pm Ta Ta O O Ta O", "tags": "11101100100001111100010011001010101110101001101101000000001100000111111121221212111222211121221111211111122112211222122221212222112211121122211211111111111111111111111111", "positions_angstrom": [[2.167, 3.906, 12.703], [10.149, 4.713, 9.609], [2.39, 0.364, 9.65], [2.556, 7.418, 8.874], [1.354, 1.184, 15.671], [8.08, 10.002, 13.056], [2.048, 0.667, 8.047], [3.734, 3.728, 6.113], [1.551, 9.536, 10.004], [0.396, 8.59, 7.829], [4.088, 7.032, 8.523], [5.14, 9.681, 6.994], [4.251, 5.845, 7.436], [0.002, 6.568, 17.014], [0.548, 3.448, 17.615], [7.701, 4.576, 12.809], [0.202, 7.328, 10.07], [0.542, 5.559, 11.916], [7.866, 5.01, 7.724], [4.957, 4.532, 6.798], [5.914, 10.472, 8.196], [8.314, 10.42, 9.313], [1.022, 4.642, 8.687], [4.654, 8.32, 7.734], [7.561, 1.512, 11.18], [6.256, 9.106, 10.36], [7.579, 8.41, 8.025], [7.849, 2.363, 8.464], [7.854, 2.144, 15.154], [9.134, 9.117, 5.952], [1.506, 2.756, 15.267], [1.551, 3.405, 7.775], [7.01, 4.306, 10.12], [1.189, 8.236, 9.177], [5.582, 0.211, 12.278], [10.06, 5.978, 10.653], [4.357, 8.392, 11.83], [7.139, 3.821, 8.544], [3.305, 6.066, 11.864], [9.204, 5.132, 5.581], [2.105, 5.014, 11.567], [6.347, 9.361, 5.919], [3.873, 10.435, 6.321], [2.133, 4.799, 9.915], [4.965, 9.74, 11.142], [7.524, 7.031, 5.838], [6.058, 6.253, 11.968], [3.923, 0.008, 10.144], [2.306, 0.413, 6.463], [10.496, 10.484, 11.972], [7.704, 5.474, 6.176], [7.001, 9.549, 9.019], [0.225, 5.644, 5.969], [2.143, 3.384, 6.233], [7.676, 8.526, 6.399], [5.615, 3.677, 8.014], [6.231, 4.824, 5.769], [2.024, 1.841, 5.73], [4.895, 6.655, 9.831], [9.91, 1.8, 10.031], [0.423, 7.21, 5.513], [0.58, 5.734, 7.563], [1.295, 9.807, 5.797], [1.266, 4.502, 5.404], [0.193, 8.676, 6.238], [4.631, 6.842, 11.413], [7.296, 5.226, 11.414], [8.374, 1.462, 9.756], [8.527, 6.266, 11.05], [7.1, 0.75, 12.553], [1.825, 1.493, 10.67], [0.324, 1.467, 11.334], [9.188, 6.904, 22.761], [4.089, 5.491, 17.357], [7.438, 9.657, 24.535], [5.691, 8.368, 24.155], [3.972, 3.015, 20.866], [2.193, 4.384, 22.571], [2.85, 0.277, 18.74], [3.942, 1.974, 24.594], [2.01, 5.486, 18.703], [7.447, 5.005, 20.962], [1.221, 8.91, 18.417], [9.195, 3.126, 24.159], [0.44, 0.54, 23.061], [5.696, 4.376, 22.574], [0.444, 1.974, 24.588], [5.467, 3.264, 18.824], [2.203, 7.491, 20.084], [9.068, 5.821, 19.063], [9.189, 8.369, 24.153], [9.096, 9.603, 20.345], [3.936, 9.658, 24.529], [7.44, 7.217, 24.582], [3.866, 5.557, 20.816], [1.68, 8.368, 15.774], [4.039, 3.248, 16.218], [10.455, 2.527, 12.473], [7.44, 5.785, 23.055], [0.07, 1.787, 18.866], [7.534, 0.337, 21.031], [5.465, 5.308, 14.838], [5.813, 9.779, 20.461], [0.555, 3.014, 20.477], [2.2, 9.482, 20.357], [3.937, 7.219, 24.581], [3.94, 4.414, 24.527], [0.396, 7.051, 19.176], [2.382, 4.164, 16.98], [0.436, 9.66, 24.526], [3.939, 5.787, 23.055], [7.461, 7.103, 18.52], [7.302, 8.412, 20.134], [7.444, 1.972, 24.596], [3.941, 0.54, 23.067], [0.442, 4.415, 24.522], [3.814, 6.862, 19.009], [5.694, 9.627, 22.576], [2.191, 6.907, 22.757], [5.695, 3.122, 24.162], [2.193, 1.654, 22.773], [7.005, 8.72, 17.247], [5.69, 6.901, 22.765], [3.826, 8.303, 17.497], [2.188, 9.63, 22.571], [9.192, 4.379, 22.572], [2.193, 3.126, 24.157], [5.693, 1.651, 22.78], [2.19, 4.197, 20.394], [0.466, 0.323, 20.579], [9.191, 1.655, 22.775], [7.442, 0.538, 23.068], [0.47, 5.534, 20.863], [9.065, 0.325, 18.636], [3.916, 0.424, 20.959], [2.189, 8.371, 24.15], [4.322, 8.527, 20.103], [5.575, 4.475, 20.413], [0.439, 5.789, 23.049], [7.445, 4.413, 24.53], [9.184, 9.63, 22.575], [9.314, 4.329, 20.478], [0.454, 3.825, 13.857], [0.441, 7.219, 24.577], [5.438, 4.447, 16.436], [9.277, 8.927, 15.5], [5.59, 0.594, 18.974], [9.923, 9.683, 13.609], [7.414, 6.249, 14.279], [2.493, 9.502, 17.143], [0.613, 0.822, 17.073], [9.726, 5.52, 14.627], [0.058, 7.947, 13.554], [5.782, 6.206, 19.256], [0.481, 0.409, 14.525], [10.484, 8.245, 20.719], [9.205, 8.343, 18.429], [7.074, 1.777, 13.788], [2.788, 0.432, 15.853], [1.749, 5.399, 15.275], [8.919, 2.983, 19.041], [7.002, 3.226, 16.049], [8.014, 0.796, 16.069], [9.082, 4.36, 16.99], [4.162, 1.756, 19.388], [0.592, 6.887, 15.303], [9.292, 2.87, 14.969], [7.149, 5.83, 16.87], [8.532, 9.732, 17.053], [2.729, 2.931, 18.683]]}, "structure_after_r2SCAN": {"cell_angstrom": [10.5, 10.5, 30.0], "elements": "O O Si O Si O O O O O Si Si O O O O O O O Si O O Si O O O O O Si O O O O Si O Si O Si O O Si O O O Si O O O Si O Si Si Si Si Si O O O O O O O O O Si Si Si Si O Si O Si O O O Hf O O O O O O O Hf Hf O O O O O Hf Hf O O O O O O Hf Hf O O Hf O Hf O O Hf Hf O Hf Hf O O Hf O Hf O O Hf O O O O O O Hf O Hf O O Hf O O O Hf O Hf Hf O O Hf Hf O Ta O O Ta Pm Ta O O O O O O O O O O O O O Pm Ta Ta O O Ta O", "tags": "11101100100001111100010011001010101110101001101101000000001100000111111121221212111222211121221111211111122112211222122221212222112211121122211211111111111111111111111111", "positions_angstrom": [[2.194, 3.882, 12.594], [10.164, 4.704, 9.618], [2.402, 0.364, 9.64], [2.556, 7.418, 8.874], [1.372, 1.323, 15.382], [8.058, 10.093, 12.971], [2.048, 0.667, 8.047], [3.734, 3.728, 6.113], [1.563, 9.538, 9.999], [0.396, 8.59, 7.829], [4.088, 7.032, 8.523], [5.14, 9.681, 6.994], [4.251, 5.845, 7.436], [0.048, 6.725, 16.784], [0.532, 3.683, 17.315], [7.751, 4.598, 12.767], [0.207, 7.328, 10.06], [0.569, 5.574, 11.896], [7.866, 5.01, 7.724], [4.957, 4.532, 6.798], [5.914, 10.472, 8.196], [8.325, 10.412, 9.297], [1.022, 4.642, 8.687], [4.654, 8.32, 7.734], [7.601, 1.566, 11.115], [6.267, 9.119, 10.365], [7.579, 8.41, 8.025], [7.849, 2.363, 8.464], [7.915, 2.283, 15.003], [9.134, 9.117, 5.952], [1.522, 2.894, 15.029], [1.551, 3.405, 7.775], [7.003, 4.322, 10.105], [1.189, 8.236, 9.177], [5.583, 0.291, 12.226], [10.062, 5.987, 10.638], [4.39, 8.422, 11.844], [7.139, 3.821, 8.544], [3.32, 6.106, 11.835], [9.204, 5.132, 5.581], [2.154, 5.029, 11.519], [6.347, 9.361, 5.919], [3.873, 10.435, 6.321], [2.156, 4.838, 9.873], [4.976, 9.769, 11.136], [7.524, 7.031, 5.838], [6.085, 6.283, 11.951], [3.93, -0.0, 10.123], [2.306, 0.413, 6.463], [10.436, 10.594, 11.772], [7.704, 5.474, 6.176], [7.001, 9.549, 9.019], [0.225, 5.644, 5.969], [2.143, 3.384, 6.233], [7.676, 8.526, 6.399], [5.615, 3.677, 8.014], [6.231, 4.824, 5.769], [2.024, 1.841, 5.73], [4.914, 6.682, 9.825], [9.951, 1.848, 9.865], [0.423, 7.21, 5.513], [0.58, 5.734, 7.563], [1.295, 9.807, 5.797], [1.266, 4.502, 5.404], [0.193, 8.676, 6.238], [4.655, 6.876, 11.406], [7.316, 5.239, 11.39], [8.411, 1.46, 9.705], [8.529, 6.287, 10.995], [7.094, 0.847, 12.485], [1.859, 1.539, 10.612], [0.333, 1.576, 11.199], [9.217, 7.119, 22.412], [4.082, 5.6, 17.03], [7.468, 9.872, 24.186], [5.72, 8.583, 23.806], [4.031, 3.199, 20.5], [2.222, 4.599, 22.222], [2.914, 0.408, 18.38], [3.972, 2.189, 24.245], [2.037, 5.652, 18.386], [7.468, 5.222, 20.613], [1.279, 9.047, 18.04], [9.224, 3.34, 23.81], [0.469, 0.755, 22.712], [5.726, 4.591, 22.226], [0.473, 2.189, 24.239], [5.45, 3.528, 18.418], [2.276, 7.664, 19.75], [9.098, 6.001, 18.746], [9.218, 8.584, 23.804], [9.138, 9.796, 20.04], [3.965, 9.873, 24.18], [7.469, 7.431, 24.233], [3.902, 5.742, 20.468], [1.75, 8.458, 15.434], [4.011, 3.243, 16.046], [10.423, 2.66, 12.29], [7.469, 6.0, 22.706], [0.09, 2.014, 18.552], [7.566, 0.548, 20.682], [5.512, 5.162, 14.672], [5.845, 9.983, 20.115], [0.559, 3.239, 20.167], [2.18, 9.648, 20.013], [3.967, 7.433, 24.232], [3.969, 4.628, 24.178], [0.457, 7.218, 18.873], [2.347, 4.313, 16.652], [0.465, 9.874, 24.177], [3.968, 6.002, 22.706], [7.502, 7.27, 18.225], [7.335, 8.61, 19.825], [7.474, 2.187, 24.247], [3.97, 0.755, 22.718], [0.471, 4.63, 24.174], [3.857, 7.035, 18.656], [5.723, 9.842, 22.228], [2.22, 7.122, 22.408], [5.724, 3.337, 23.813], [2.222, 1.869, 22.424], [7.109, 8.887, 16.95], [5.719, 7.115, 22.416], [3.914, 8.441, 17.114], [2.217, 9.845, 22.222], [9.222, 4.594, 22.223], [2.222, 3.341, 23.808], [5.723, 1.866, 22.431], [2.218, 4.382, 20.066], [0.508, 0.564, 20.231], [9.22, 1.87, 22.426], [7.471, 0.752, 22.719], [0.499, 5.748, 20.528], [9.107, 0.506, 18.336], [3.942, 0.632, 20.606], [2.218, 8.585, 23.802], [4.387, 8.721, 19.708], [5.605, 4.667, 20.076], [0.469, 6.004, 22.7], [7.474, 4.628, 24.181], [9.214, 9.845, 22.226], [9.336, 4.526, 20.143], [0.396, 3.984, 13.672], [0.47, 7.434, 24.228], [5.418, 4.385, 16.325], [9.469, 8.926, 15.303], [5.633, 0.836, 18.633], [9.922, 9.769, 13.391], [7.312, 6.286, 14.19], [2.564, 9.62, 16.781], [0.668, 0.992, 16.805], [9.601, 5.701, 14.496], [0.057, 8.041, 13.235], [5.815, 6.382, 18.914], [0.453, 0.55, 14.281], [10.65, 8.534, 20.399], [9.272, 8.506, 18.197], [7.074, 1.932, 13.669], [2.8, 0.546, 15.486], [1.645, 5.516, 14.96], [8.92, 3.189, 18.713], [7.107, 3.283, 16.008], [8.164, 0.858, 15.754], [9.096, 4.59, 16.718], [4.149, 1.904, 19.037], [0.526, 7.067, 15.037], [9.329, 3.05, 14.817], [7.226, 6.011, 16.581], [8.672, 9.846, 16.792], [2.655, 3.059, 18.395]]}, "notes_on_the_results": {"known_limit": "Where our DFT code holds a lanthanide's 4f shell in the core, it uses pslibrary's PAW files with an added f projector. That projector was set by agreement with VASP, so a repeat in VASP isn't wholly independent. "}, "run_times": ["melt and quench of 2 cells with the learned potential PET-MAD, 64 runs (170 atoms): 2,063 to 6,745 s each on 4 vCPUs (AMD EPYC, Intel Xeon).", "r²SCAN relaxation in our DFT code, 128 runs (170 atoms): 132 to 729 s each on 16 vCPUs (AMD EPYC, Intel Xeon).", "HSE06 single point in our DFT code, 4 runs (170 atoms): 686 to 1,830 s each on 16 vCPUs (AMD EPYC, Intel Xeon)."]}